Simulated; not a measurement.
{"formula": "BaSr2PdO5", "space_group": "Immm", "property": "dielectric response", "method": {"name": "r²SCAN perturbation theory, at 0 K", "program": "dft", "known_error": "In our tests against measurements, in r²SCAN, electronic permittivities were typically 5% off (81 crystals)."}, "notes": ["HSE06, or a U, can also open a gap in a crystal that is really a metal, and an insulator's response then doesn't apply to it."], "caution": "Some of these results are doubtful; see the notes after them.", "structure": {"cell": {"a": 3.949, "b": 5.943, "c": 11.705}, "sites": [["Ba", "2a", 0, 0, 0], ["Sr", "4j", 0.5, 0, 0.2895], ["Pd", "2c", 0.5, 0.5, 0], ["O", "2d", 0.5, 0, 0.5], ["O", "8l", 0, 0.2356, 0.3726]], "relaxed_in": "r²SCAN", "starting_structure": "a calculated one, made by putting other elements into a structure from the Materials Project or the Crystallography Open Database and relaxing it with the learned potential PET-OMat"}, "values": {"static_permittivity": null, "electronic_permittivity": null, "ionic_permittivity": null, "refractive_index": null, "principal_refractive_indices": null, "birefringence": null, "reflectance_below_the_gap": null, "electronic_polarisability_Å3_per_formula_unit": null, "static_permittivity_tensor": null, "electronic_permittivity_tensor": null, "born_charges_e": null, "infrared_active_frequencies_cm-1": null, "permittivity_that_each_adds": null, "other_optical_frequencies_cm-1": null, "highest_polar_longitudinal_frequency_cm-1": null}, "ground_state": {"method": "r²SCAN", "program": "dft", "energy_above_hull_meV_per_atom": 28, "magnetic_order": "none"}, "notes_on_the_results": {"notes": ["No permittivity is given. In r²SCAN the crystal has no gap, so it screens a steady field completely.", "The crystal has no gap in r²SCAN, and a separate run found one of 1.18 eV in HSE06.", "The remaining notes are on the crystal's structure and ground state.", "The ground state's bands, in r²SCAN, touch or overlap only slightly, and that functional can close a real gap."]}}